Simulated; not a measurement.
{"formula": "Ba5In4Te4S7", "space_group": "Imm2", "property": "relaxed structure and ground state", "method": {"name": "revPBE", "program": "dft", "in_general": "The crystal is relaxed with density functional theory in a plane-wave PAW code, using revPBE, a GGA functional, with spin. DFT starts from a learned potential's guess (PET-MAD or PET-OMat) where that lies near the starting structure, and from the starting structure too where the guess goes far. A few collinear magnetic orders are tried wherever a moment survives, and the relaxation keeps the starting symmetry unless such an order lowers it. All this is at 0 K, for perfectly ordered crystals, without zero-point energy, spin–orbit coupling, a Hubbard U or long-range dispersion forces.", "caveats": ["Spin–orbit coupling, which is left out, may narrow this gap. In our tests on 257 tellurides, pooled over methods from PBE and r²SCAN to hybrids and G₀W₀, it took 0.2 eV off the gap in the median, and up to 0.6."]}, "values": {"volume_Å3_per_atom": 34.13, "density_g_per_cm3": 4.58, "formation_energy_eV_per_atom": -1.294, "band_gap_eV": 1.26, "least_direct_gap_eV": 1.26, "magnetic_order": "none"}, "structure": {"cell": {"a": 4.463, "b": 40.403, "c": 7.571}, "sites": [["Ba", "2a", 0, 0, 0], ["Ba", "4d", 0, 0.1135, 0.1508], ["Ba", "4d", 0, 0.1824, 0.6497], ["In", "4d", 0, 0.3023, 0.6226], ["In", "4d", 0, 0.4471, 0.0045], ["Te", "4d", 0, 0.0882, 0.6402], ["Te", "4d", 0, 0.2392, 0.047], ["S", "2b", 0, 0.5, 0.1818], ["S", "4d", 0, 0.3406, 0.8773], ["S", "4d", 0, 0.3481, 0.3981], ["S", "4d", 0, 0.4479, 0.6737]], "relaxed_in": "revPBE", "starting_structure": "a measured one from the Crystallography Open Database", "before_relaxation": {"space_group": "Imm2", "cell": {"a": 4.376, "b": 39.11, "c": 7.345}, "sites": [["Ba", "2a", 0, 0, 0], ["Ba", "4d", 0, 0.1141, 0.1521], ["Ba", "4d", 0, 0.1851, 0.652], ["In", "4d", 0, 0.3017, 0.6329], ["In", "4d", 0, 0.4457, 0.0138], ["Te", "4d", 0, 0.0891, 0.6554], ["Te", "4d", 0, 0.2405, 0.0737], ["S", "2b", 0, 0.5, 0.1836], ["S", "4d", 0, 0.3414, 0.8857], ["S", "4d", 0, 0.3464, 0.3995], ["S", "4d", 0, 0.4477, 0.6741]]}}, "measured": ["Measured at an unlisted temperature: a = 4.376 Å, b = 39.110 Å and c = 7.345 Å (Tan et al., Dalton Transactions, 2015; COD 7034476). The relaxed volume is 8.6% larger. In the measured cell, the relaxed fractional coordinates put every atom within 0.15 Å of its measured place."], "notes_on_the_results": {"notes": ["Relaxed Ba₅In₄Te₄S₇: space group Imm2, 20 atoms in the primitive cell, 34.13 Å³ per atom, 4.58 g/cm³", "Neighbours: Ba1 has 6 S (2 at 3.28 and 4 at 3.34 Å) [BaS₆ trigonal prism]. Ba2 has 6 S (2 at 3.32, 2 at 3.34 and 2 at 3.37 Å) and 2 Te at 3.84 and 4.00 Å. Ba3 has 4 S (2 at 3.17 and 2 at 3.18 Å) and 4 Te (1 at 3.78, 1 at 3.81 and 2 at 3.95 Å). In1 has 2 S at 2.47 and 2.51 Å (94° apart) and 2 Te at 2.85 Å [InS₂Te₂, with angles of 94, 103, 107 and 122°]. In2 has 2 S at 2.50 and 2.52 Å (121° apart) and 2 Te at 2.84 Å [InS₂Te₂ tetrahedron, angles 103 to 121°]. Te1 and Te2 have 2 In at 2.84 to 2.85 Å (103 to 104° apart) and 3 Ba at 3.78 to 4.00 Å. S1 has 2 In at 2.52 Å (116° apart) and 2 Ba at 3.28 Å. S2, S3 and S4 have 1 In at 2.47 to 2.51 Å and 4 Ba at 3.17 to 3.37 Å.", "Formation energy: −1.294 eV per atom, from bcc Ba (space group Im-3m), tetragonal In (space group I4/mmm), trigonal Te (space group P3_121) and orthorhombic S₈ (space group Fddd).", "Magnetism: no moments survive from a start with parallel spins.", "Band gap (revPBE): 1.26 eV, direct, at Γ. The valence bands are as high at the zone-boundary point k = (0, 1, 0), to within 0.01 eV. Spin–orbit coupling, which is left out, may narrow this gap. In our tests on 257 tellurides, pooled over methods from PBE and r²SCAN to hybrids and G₀W₀, it took 0.2 eV off the gap in the median, and up to 0.6. Here k is in the reciprocal axes of the conventional cell."]}, "run_times": {"this_calculation": ["revPBE single point, 2 runs (20 atoms): 39 s (15 k-points, spin-polarised) and 44 s (80 k-points) on 4 vCPUs (Intel Xeon).", "revPBE relaxation (20 atoms, 15 k-points, 7 steps): 53 s on 4 vCPUs (Intel Xeon).", "revPBE single point with band energies (20 atoms, 15 k-points, bands at 38 k-points): 25 s on 16 vCPUs (AMD EPYC).", "revPBE single point with band energies (20 atoms, 15 k-points, bands at 8 k-points): 26 s on 4 vCPUs (Intel Xeon).", "Together these used 17 vCPU-minutes."]}}